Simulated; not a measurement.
{"formula": "La2Cu3Au", "space_group": "Fmmm", "property": "Bader charges", "method": {"name": "r²SCAN, with Bader's analysis of the density", "program": "our DFT code", "known_error": "In our tests on over 100 crystals, our DFT code's and VASP's mean charges of an element differed by 0.01 e in the median, and by about 0.3 e at most, in perchlorates, where our DFT code's match a calculation with all the electrons."}, "notes": ["A Bader charge is not an oxidation state: in a salt it's usually smaller, and in an alloy it also counts how the atoms share the space.", "Our own script averages the atoms' charges, and gives any maximum of the density on a bond between two like atoms of a non-metal or metalloid to those atoms.", "Electrons between the atoms, as in an electride, count as an atom's unless the density has a maximum there.", "The values leave out spin–orbit coupling."], "values": {"mean_charges_e": {"La": 1.51, "Cu": -0.59, "Au": -1.25}, "mean_basin_volumes_Å3": {"La": 22.5, "Cu": 19.3, "Au": 27.3}}, "structure": {"cell": {"a": 7.75, "b": 8.803, "c": 15.251}, "sites": [["La", "8f", 0.25, 0.25, 0.25], ["La", "8g", 0.2487, 0, 0], ["Cu", "8i", 0, 0, 0.1612], ["Cu", "16m", 0, 0.2413, 0.0806], ["Au", "8i", 0, 0, 0.333]], "relaxed_in": "r²SCAN", "starting_structure": "a calculated one from the Alexandria database"}, "ground_state": {"method": "r²SCAN", "program": "our DFT code", "energy_above_hull_meV_per_atom": 12, "magnetic_order": "none"}, "run_times": {"this_property": ["Our DFT code, r²SCAN single point with Bader charges (12 atoms, 400 k-points): 20 s on 16 vCPUs (AMD EPYC)."]}}